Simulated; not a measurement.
{"formula": "Sr2CdSbP", "space_group": "Cmc2_1", "property": "refractive index and optical absorption", "method": {"name": "r²SCAN+rVV10 by independent particles, moved to HSE06's gap, without excitons, local fields, phonons or spin–orbit coupling", "program": "dft", "known_error": "In our tests on 54 crystals with direct gaps over 1.2 eV, it missed the refractive index measured below the gap by 3% on average, while Abbe numbers were about a quarter too high, and absorption near the edge was often only half the measured."}, "notes": ["If p, d or f levels of Sb form a band edge, spin–orbit coupling mixes them, which can brighten a weak or forbidden transition, though not one that parity forbids, and can shrink the spread between polarisations.", "The onsets share the error of HSE06's gap. In our tests on 150 semiconductors to which it gave 1 to 4 eV, HSE06 missed the measured gap by 0.3 eV on average, and was up to about 1 eV too narrow in ionic ones.", "The remaining notes are on the crystal's structure and ground state.", "Without spin–orbit coupling, a narrow gap in r²SCAN+rVV10 of a compound of Sb, Te, Hg or Tl can be too wide as well as too narrow."], "caution": "Some of these results are doubtful; see the notes after them.", "values": {"refractive_index_at_long_wavelengths": 3.05, "electronic_permittivity": 9.31, "refractive_index_at_589_nm": 3.59, "refractive_index_at_589_nm_by_polarisation": {"along a": 3.52, "along b": 3.6, "along c": 3.64}, "birefringence_at_long_wavelengths": 0.088, "birefringence_at_589_nm": 0.118, "abbe_number": null, "onset_of_direct_absorption_at_1_per_μm_eV": 1.37, "onset_above_band_gap_eV": 0.34, "onset_of_direct_absorption_at_10_per_μm_eV": 2.27, "direct_absorption_at_589_nm_per_μm": 9.0, "efficiency_of_an_ideal_solar_cell_0.5_μm_thick_by_direct_absorption_percent": 23.6}, "structure": {"cell": {"a": 4.505, "b": 16.752, "c": 7.942}, "sites": [["Sr", "4a", 0, 0.0383, 0], ["Sr", "4a", 0, 0.219, 0.3808], ["Cd", "4a", 0, 0.4036, 0.1648], ["Sb", "4a", 0, 0.4273, 0.795], ["P", "4a", 0, 0.171, 0.7504]], "relaxed_in": "r²SCAN+rVV10", "starting_structure": "a calculated one, made by putting other elements into a structure from the Materials Project or the Crystallography Open Database and relaxing it with the learned potential PET-OMat"}, "ground_state": {"method": "r²SCAN+rVV10", "program": "dft", "energy_above_hull_meV_per_atom": 3, "magnetic_order": "none"}, "notes_on_the_results": {"notes": ["Every transition is moved up by 0.27 eV, which makes the least direct gap 1.03 eV, as in HSE06. That is also its band gap.", "The transition across r²SCAN+rVV10's least direct gap, at Γ, is weak: its Kane energy 2|p|²/m is 0.31 eV, as a mean over polarisations (0.92 along a, 0.00 along b and 0.00 along c). The first transition at that point whose mean Kane energy is 1 eV or more lies 0.25 eV higher.", "Direct absorption that is under 1 per μm, but can still matter in a thick piece, begins at the least direct gap of 1.03 eV.", "Some polarisation reaches 1 per μm at 1.29 eV, and at 1.43 eV all of them do, a spread of 0.14 eV. By axis, it is first reached at 1.43 eV along a, 1.29 eV along b and 1.42 eV along c.", "Up to 8 eV, the mean ε₂, smoothed by 0.1 eV, has a peak of 15 at 3.3 eV.", "Light of 589 nm lies above the direct gap, so the index there is the real part of a complex one, which we haven't tested and which can change fast with the wavelength. The mean index rises by 0.4466 from 656 to 486 nm, for an Abbe number of 5.8, which doesn't count, since the crystal absorbs at or near those wavelengths.", "Sunlight (AM1.5G) offers 46.8 mA/cm² above the band gap of 1.03 eV, of which a film 500 nm thick on a mirror, with no reflection at its front, absorbs 35.2. With only the radiative loss of a perfect absorber with that gap, a film's efficiency would be 23.6%.", "Spin–orbit coupling, which is left out, narrows the least direct gap by 0.07 eV, and may move the onsets by as much."]}, "run_times": {"this_property": ["HSE06 single point (10 atoms, 48 k-points): 15 s on 16 vCPUs (AMD EPYC).", "r²SCAN+rVV10 single point with independent-particle optics (10 atoms, 144 k-points, 133 bands, k·p interpolation between the k-points): 2.1 min on 4 vCPUs (Intel Xeon).", "r²SCAN+rVV10 single point with independent-particle optics (10 atoms, 144 k-points, 1 k-point for the optics, 37 empty bands): 94 s on 4 vCPUs (Intel Xeon).", "Together these used 19 vCPU-minutes."]}}